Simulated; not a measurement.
{"formula": "K3Sc2NpS6", "space_group": "C2/m", "property": "band gap", "method": {"name": "HSE06, without phonons or spin–orbit coupling", "program": "dft", "known_error": "We have no test on such magnets, and in our tests on four magnetic dioxides of actinides HSE06 missed the measured gap by 0.3 eV on average."}, "notes": ["Whether the gap is direct is judged in the zone of the magnetic cell, which is twice as large as the crystal's primitive cell and folds its bands.", "Spin–orbit coupling, which is left out, splits a partly filled f shell, and may change this gap markedly.", "The remaining notes are on the crystal's structure and ground state.", "A partly filled 5f shell has several states in r²SCAN, and a calculation can end in one that is up to 0.1 eV per atom above the lowest, with another gap and another ranking of the magnetic orders.", "The ground state's moments on neptunium are the spins alone, without the orbital moments that spin–orbit coupling brings. The real moments on neptunium, and their order, may be quite different, or they may vanish.", "r²SCAN puts the filled 5f levels of neptunium too high and the empty ones too low, so the real gap may be much wider than r²SCAN's.", "r²SCAN can choose the wrong magnetic order, or give one to a crystal that really has none."], "structure": {"cell": {"a": 6.838, "b": 11.819, "c": 7.636, "beta": 107.28}, "sites": [["K", "2a", 0, 0, 0], ["K", "4g", 0, 0.3358, 0], ["Sc", "4h", 0, 0.1662, 0.5], ["Np", "2d", 0, 0.5, 0.5], ["S", "4i", 0.214, 0, 0.6966], ["S", "8j", 0.2426, 0.3244, 0.6972]], "relaxed_in": "r²SCAN", "starting_structure": "a calculated one from the Alexandria database"}, "values": {"band_gap_eV": 1.84, "gap_type": "indirect, but nearly direct", "least_direct_gap_eV": 1.86, "band_gap_with_spin_orbit_eV": null}, "ground_state": {"method": "r²SCAN", "program": "dft", "energy_above_hull_meV_per_atom": 15, "band_gap_eV": 0.83, "band_gap_with_spin_orbit_eV": 0.75, "magnetic_order": "antiferromagnetic"}, "notes_on_the_results": {"notes": ["HSE06 with spin–orbit coupling isn't set up here for magnets. The change that the coupling makes in r²SCAN would leave a gap of 1.76 eV, but what it does to this partly filled shell there needn't hold in HSE06."]}, "run_times": {"this_property": ["HSE06 single point with band energies, 2 runs (24 atoms, 12 k-points, bands at 6 k-points, spin-polarised): 22 to 32 min each on 16 vCPUs (Intel Xeon).", "PBEsol+U single point, 2 runs (24 atoms, 6 k-points, spin-polarised): 32 to 33 s each on 4 vCPUs (Intel Xeon).", "PBEsol+U single point (24 atoms, 6 k-points, spin-polarised): 91 s on 16 vCPUs (Intel Xeon).", "PBEsol+U search for the lowest filling of the orbitals (24 atoms, 6 k-points, spin-polarised, light settings): 2.1 min on 4 vCPUs (Intel Xeon).", "Together these used 15 vCPU-hours."]}}